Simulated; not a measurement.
{"formula": "CaVO3", "space_group": "C2/c", "property": "magnetic ordering temperature, exchange couplings and magnons", "method": {"name": "r²SCAN+U (U = 1 eV on V) fit to collinear orders' energies, with a classical Monte Carlo", "program": "The DFT code and UppASD 6.0.2", "known_error": "On oxides and fluorides with a U it was mostly too low, and came within a quarter of the measured ordering temperature for 7 of 9 in our first test but only 1 of 11 in a second, where it gave 0.1 to 2 times the measured one, and it was far too high for a ferromagnetic iodide."}, "notes": ["The couplings are from the energies of collinear orders, with the relaxed crystal held. 22 runs were made, in cells of up to 40 atoms. The k-meshes have 45 to 90 points.", "The magnons are from linear spin-wave theory without anisotropy.", "The Curie–Weiss temperature is much rougher than an ordering temperature, and can have the wrong sign where couplings compete.", "A coupling's neighbours are the number of such pairs that an atom of its first site has, on average.", "With the same couplings, quantum spins S would have mean-field and Curie–Weiss temperatures (S + 1)/S times as large as these classical ones.", "With a U the couplings and magnons may still be too strong. Classical spins order too low, which can hide that in the temperature.", "The remaining notes are on the crystal's structure and ground state.", "r²SCAN+U can choose the wrong magnetic order, or give one to a crystal that really has none.", "A U can give moments to a compound with one d electron that really has none, as it does the metal SrVO₃, and VO₂, whose ions really pair.", "With a U, an order of the d orbitals can distort a crystal far more than it really does."], "caution": "The crystal's structure or ground state is in some doubt; see the notes after the results.", "values": {"neel_temperature_K": 143, "mean_field_temperature_K": 180, "curie_weiss_temperature_K": 27, "model_keeps_the_order": true, "magnon_bandwidth_meV": 134, "fastest_magnon_speed_km_per_s": 28, "mean_spins_with_what_they_induce_μB": {"V": 1.0}, "chief_couplings": [{"pair": "V–V", "distance_Å": 3.71, "neighbours": 4, "spins": "parallel", "J_meV": 5.88}, {"pair": "V–V", "distance_Å": 3.9, "neighbours": 2, "spins": "opposed", "J_meV": 2.26}, {"pair": "V–V", "distance_Å": 5.37, "neighbours": 2, "spins": "opposed", "J_meV": -6.35}, {"pair": "V–V", "distance_Å": 5.4, "neighbours": 2, "spins": "opposed", "J_meV": -5.79}, {"pair": "V–V", "distance_Å": 7.42, "neighbours": 2, "spins": "parallel", "J_meV": 1.63}]}, "structure": {"cell": {"a": 9.388, "b": 5.236, "c": 5.263, "beta": 123.71}, "sites": [["Ca", "4e", 0, 0.2429, 0.25], ["V", "4c", 0.25, 0.25, 0], ["O", "4e", 0, 0.7801, 0.25], ["O", "8f", 0.2373, 0.4538, 0.6771]], "relaxed_in": "r²SCAN+U (U = 1 eV on V)", "starting_structure": "a calculated one from the Open Quantum Materials Database"}, "ground_state": {"method": "r²SCAN+U", "program": "dft", "energy_above_hull_meV_per_atom": 12, "magnetic_order": "antiferromagnetic"}, "notes_on_the_results": {"notes": ["They are fitted to E = −Σ J e·e over pairs of unit vectors, so a positive J favours parallel spins. There are 11 couplings, out to 7.4 Å, which take in those of longer bonds. Of the couplings, 6 are too small to tell from none, and taken as none. The fit has no separate term for one bond within that reach. The fit misses the energies by 1.8 meV per spin, where those energies span 46 meV per spin. With only 7 of the couplings it misses by 2.0, so the others may be standing in for something else, and the results are rough.", "All of one atom's couplings add up to: V +46.5 meV. In such a sum each counts as positive where it favours this order. In the model, parallel spins lie 20 meV per spin above this order, with the structure held.", "In the model this order is stable against every small turn, so no spiral, canting or other order lies lower.", "The remaining notes are on the crystal's structure and ground state.", "The crystal's relaxation began in space group R-3c with 10 atoms in the primitive cell, and didn't keep that symmetry.", "The crystal lies 12 meV per atom above another structure of this formula, one from the Materials Project in space group P2_1/c."]}, "run_times": {"this_property": ["r²SCAN+U single point, 22 runs (spin-polarised): from 9 s (20 atoms, 90 k-points) to 69 s (40 atoms, 48 k-points) on 16 vCPUs, summing to 11 min.", "UppASD, classical Heisenberg Monte Carlo temperature scan with the model's ground state and spin waves (4 spins and 24 couplings per cell, supercells of some thousands of spins): 19 s on 16 vCPUs (AMD EPYC).", "Together these used 3.1 vCPU-hours."]}}